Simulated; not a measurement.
{"formula": "Ba2MgPt4Ga3", "space_group": "P-4m2", "property": "electric field gradients and quadrupole couplings", "method": {"name": "r²SCAN", "program": "dft", "known_error": "These runs use's own PAW data, which differ from the ground state's."}, "notes": ["The gradients are for atoms at rest. Vzz is the tensor's principal value of largest size. A coupling is the size of eQVzz/h, for the isotope's tabulated quadrupole moment Q (Stone, IAEA, INDC(NDS)-0833, 2021). A site's number counts its element's sites in the structure's order.", "Spin–orbit coupling is left out, which can move the gradients at and beside Pt. In our tests it moved some heavy elements' by next to nothing, and Bi's in Bi₂Se₃ by over half."], "caution": "Some of these results are doubtful; see the notes after them.", "values": {"sites": {"Ba": {"Vzz_1e21_V_per_m2": -2.23, "asymmetry": 0.26, "isotope": "137Ba", "quadrupole_coupling_size_MHz": 12.7, "highest_NQR_line_MHz": 6.44}, "Mg": {"Vzz_1e21_V_per_m2": 0.86, "asymmetry": 0.0, "isotope": "25Mg", "quadrupole_coupling_size_MHz": 4.14, "highest_NQR_line_MHz": 1.24}, "Pt1": {"Vzz_1e21_V_per_m2": 19.1, "asymmetry": 0.0, "Vzz_axis": "along c"}, "Pt2": {"Vzz_1e21_V_per_m2": 20.2, "asymmetry": 0.0, "Vzz_axis": "along c"}, "Pt3": {"Vzz_1e21_V_per_m2": -20.6, "asymmetry": 0.87, "Vzz_axis": "along c (towards a neighbouring Ga)"}, "Ga1": {"Vzz_1e21_V_per_m2": 0.21, "asymmetry": 0.0, "isotope": "69Ga", "quadrupole_coupling_size_MHz": 0.862, "highest_NQR_line_MHz": 0.431}, "Ga2": {"Vzz_1e21_V_per_m2": -3.06, "asymmetry": 0.08, "isotope": "69Ga", "quadrupole_coupling_size_MHz": 12.6, "highest_NQR_line_MHz": 6.33}}}, "structure": {"cell": {"a": 4.465, "c": 10.692}, "sites": [["Ba", "2g", 0, 0.5, 0.2568], ["Mg", "1a", 0, 0, 0], ["Pt", "1c", 0.5, 0.5, 0.5], ["Pt", "1d", 0, 0, 0.5], ["Pt", "2g", 0, 0.5, 0.8649], ["Ga", "1b", 0.5, 0.5, 0], ["Ga", "2g", 0, 0.5, 0.6166]], "relaxed_in": "r²SCAN", "starting_structure": "a calculated one from the Alexandria database"}, "ground_state": {"method": "r²SCAN", "program": "dft", "energy_above_hull_meV_per_atom": 53, "magnetic_order": "none"}, "notes_on_the_results": {"notes": ["By Löwdin's projections in the DFT code, Pt1's d orbitals hold 9.05 electrons, and dxy + dx²−y² − (dxz + dyz)/2 − dz² is −0.09, with z along the axis of Vzz; Pt2's d orbitals hold 9.05 electrons, and dxy + dx²−y² − (dxz + dyz)/2 − dz² is −0.09, with z along the axis of Vzz; Pt3's d orbitals hold 9.20 electrons, and dxy + dx²−y² − (dxz + dyz)/2 − dz² is +0.05, with z along the axis of Vzz. These counts move charge from anions to cations, so they compare only between sites with like neighbours, and to about 0.03 electron. A positive imbalance makes Vzz more positive, but uneven p orbitals, which aren't counted, often outweigh it.", "The gradient at Pt1, Pt2 and Pt3 is what is left of large parts that cancel.", "At Ba, Mg, Ga1 and Ga2, a coarser mesh of k-points may change the gradient by up to a quarter, or by 0.04 × 10²¹ V/m² where it is small.", "We haven't compared a gradient at Pt1, Pt2 and Pt3 with measurement, so the known error doesn't cover it.", "Where the asymmetry is near 1, Vzz's sign and axis say little."]}, "run_times": {"this_property": ["r²SCAN single point with electric field gradients (10 atoms, 1,960 k-points): 2.4 min on 4 vCPUs (Intel Xeon).", "r²SCAN single point with electric field gradients on a coarser k-mesh as a check (10 atoms, 864 k-points): 90 s on 4 vCPUs (Intel Xeon).", "r²SCAN single point (10 atoms, 384 k-points): 37 s on 4 vCPUs (AMD EPYC).", "Together these used 18 vCPU-minutes."]}}